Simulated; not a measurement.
{"formula": "KCu2NbS4", "space_group": "Ama2", "property": "lattice thermal conductivity", "of": {"temperature_K": 600}, "method": {"name": "the phonons' Boltzmann equation with three-phonon, four-phonon and isotope scattering, and wave-like tunnelling between branches, on forces from r²SCAN", "program": "The DFT code, phono3py 4.13 and FourPhonon 1.3, with our own scripts for the force constants", "known_error": "In our tests near 300 K, some in PBEsol, crystals that were too anharmonic for this method or had imaginary modes came out at 0.3 to 4 times the measured value."}, "notes": ["The crystal is taken as perfectly ordered, and any mixing of its elements on one kind of site, as in a solid solution, would usually lower the conductivity, and greatly if their masses differ widely.", "An element's sites are numbered in the order in which the structure lists them.", "Wavevectors q are in the reciprocal axes of the conventional cell. After ≡ comes the shortest equivalent one.", "The remaining notes are on the crystal's structure and ground state.", "r²SCAN puts Cu's and Ag's filled d levels too high, so such a compound's gap is typically 0.6 to 1.1 eV too narrow, and can close."], "caution": "Some of these results are doubtful; see the notes after them.", "values": {"conductivity_W_per_m_K": null}, "structure": {"cell": {"a": 7.448, "b": 18.413, "c": 5.502}, "sites": [["K", "4b", 0.25, 0.1787, 0], ["Cu", "4a", 0, 0, 0.272], ["Cu", "4b", 0.25, 0.3957, 0.2525], ["Nb", "4b", 0.25, 0.3887, 0.7524], ["S", "4b", 0.25, 0.2917, 0.4938], ["S", "4b", 0.25, 0.494, 0.5174], ["S", "8c", -0.0007, 0.1053, 0.4992]], "relaxed_in": "r²SCAN", "starting_structure": "a calculated one from the Materials Project"}, "ground_state": {"method": "r²SCAN", "program": "dft", "energy_above_hull_meV_per_atom": 0, "magnetic_order": "none"}, "notes_on_the_results": {"notes": ["The conductivity isn't settled, since at 600 K the calculated widths of its phonons are on average 21.6% of their frequencies, counting none as over 100%, and we trust this perturbation theory only up to 8%. Without four-phonon scattering, whose calculated rates are unsure once they are so high, the mean width would be 5.9%. The fitted force constants give no imaginary phonon.", "The solution itself came to 0.32 W/(m K), as a mean over directions. That and the figures below may be far off, and count as no values. In our tests, crystals that were too anharmonic mostly came out at 0.4 to 0.9 times their measured conductivities, but CuI at 4 times. The force constants were fitted to the forces in 86 randomly displaced supercells, with Born charges found by perturbation theory with r²SCAN.", "By direction, the solution came to 0.25 W/(m K) along a, 0.24 along b and 0.47 along c.", "The heat capacity is 1.71 MJ/(m³ K). In displacements as large as classical thermal motion's, the cubic forces are 26% of the harmonic ones. The strongest bonds set that figure, which says little of a loosely held atom. Over all the modes, most of which carry little heat, the phonons' widths are on average 21.6% of their frequencies, and would be 5.9% without four-phonon scattering. Four-phonon collisions make 42% of the scattering of those that carry the heat.", "Half of the heat is carried by phonons below 38 cm⁻¹, and nine tenths below 177, in a spectrum that reaches 459 and whose widest gap runs from 285 to 408. Half is carried by free paths of over 1.0 nm, in modes that hold 1.2% of the heat capacity. Half is carried by phonons that are faster than 1.5 km/s, and half by those that live longer than 0.66 ps. These medians follow whichever modes still carry the heat, so more scattering can raise them.", "By frequency, in steps of 20 cm⁻¹ from zero, the shares of the heat are 20, 32, 5, 6, 7, 7, 2, 4, 9 and 5%, with 4% above 200. By branch, counted from the lowest at each wavevector, the first 6 carry 10, 28, 16, 1, 2 and 1%, and the other 42 together 43%.", "These are the 8 modes with the largest shares of the heat on this mesh of 462 wavevectors, each with its number of equivalent wavevectors, its frequency, speed and lifetime, and their joint share: branch 2 at q = (0, 1/3, 0), ×2, 8 cm⁻¹, 1.2 km/s, 40 ps, 4.7%; branch 3 at q = (0, 0, 1/11), ×2, 28 cm⁻¹, 4.9 km/s, 2.1 ps, 3.3%; branch 2 at q = (0, 1/3, 1/11), ×4, 19 cm⁻¹, 2.2 km/s, 5.1 ps, 3.1%; branch 3 at q = (0, 1/3, 0), ×2, 18 cm⁻¹, 2.9 km/s, 5.0 ps, 3.0%; branch 2 at q = (1/7, 1/3, 1/11), ×8, 24 cm⁻¹, 2.0 km/s, 2.9 ps, 2.6%; branch 3 at q = (1/7, 0, 1/11), ×4, 31 cm⁻¹, 4.2 km/s, 0.79 ps, 1.7%; branch 2 at q = (1/7, 0, 1/11), ×4, 21 cm⁻¹, 2.3 km/s, 2.2 ps, 1.5%; branch 2 at q = (0, 2/3, 1/11), ×4, 28 cm⁻¹, 2.7 km/s, 2.1 ps, 1.5%. The modes nearest Γ also stand for the longer waves that the mesh misses, so their shares, and those of the lowest frequencies, depend on the mesh. The four-phonon rates are sampled at random, so the lifetime and share of a mode that is scattered mostly that way can be far off.", "It would be 68% higher without four-phonon scattering, the same with one isotope of each element, and the same by relaxation times, which treat every collision as resisting the flow. Tunnelling between modes gives 62% of it, or 0.20 W/(m K), which is left out of the shares of the heat above. Our own correction for the longest sound waves, which phono3py's mesh samples poorly, gives 5% of the conductivity. In grains of 100 nm, whose walls scatter every phonon, it is 0.31 W/(m K), or 97% as much. That includes 0.20 W/(m K) of tunnelling, which was calculated again with the walls' scattering added to the modes' widths. Of the heat in those grains, tunnelling aside, half is carried below 40 cm⁻¹ and nine tenths below 178, and the lowest three branches carry 51%. With tunnelling, the conductivity within such a grain is 0.25 W/(m K) along a, 0.23 along b and 0.46 along c. Tunnelling isn't calculated again for the mean values without four-phonon scattering and with one isotope of each element, but is held at 0.20 W/(m K).", "By the fitted force constants, the lowest optical mode at Γ is 41 cm⁻¹, with 48% of its kinetic energy on K, 33% on S (21% on S1 and 12% on S3) and 16% on Cu (14% on Cu1); and the lowest mode of the waves that double the cell, at the zone-boundary point q = (0, 0, 1) ≡ (0, 1, 0), is 15 cm⁻¹, moving the atoms mostly along c, with 38% of its kinetic energy on Cu (19% on Cu1 and 18% on Cu2), 36% on S (18% on S3) and 26% on Nb. Under 40 cm⁻¹ the fit can be off by tens of cm⁻¹, and can hide a weak instability. A mode can be low because its atoms are heavy, so these shares needn't show which atom is held most loosely.", "At 600 K its phonons are strongly damped. Heat then also shifts their frequencies, which is left out, and can change the value by a third or more.", "A separate calculation of its harmonic spectrum, by frozen waves, found no imaginary mode at its own wavevectors."]}, "run_times": {"this_property": ["Drawing of randomly displaced supercells: 2 s on 4 vCPUs (Intel Xeon).", "r²SCAN single point, 90 runs: from 9 s (80 atoms, 3 k-points) to 41 s (80 atoms, 9 k-points) on 16 vCPUs (AMD EPYC), summing to 27 min.", "r²SCAN DFPT permittivity and Born charges with their ground state (16 atoms, 48 k-points, further k-points of its own for the field's response): 52 s on 4 vCPUs (AMD EPYC 9R45).", "phono3py and FourPhonon, phonon Boltzmann transport with three-phonon scattering and randomly sampled four-phonon processes, after a fit of force constants to given forces (16 atoms, 462 three-phonon q-points): 4.3 min on 16 vCPUs (AMD EPYC).", "Together these used 8.4 vCPU-hours."]}}